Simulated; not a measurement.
{"material": "amorphous La₂Si₂O₇", "defect": "interstitial Ag", "method": "These results are calculated by density functional theory, in the hybrid HSE06 unless a key names another functional. The film is modelled by 6 periodic cells, with no surface, which were chosen from 8 for a low energy, a wide gap and few dangling bonds. First the learned potential PET-MAD-S 1.6 quenched them from the melt at about 70 K/ps, with springs to keep hot anions from pairing. r²SCAN then aged each by keeping whichever of over 100 local disturbances lowered it, and r²SCAN+rVV10 relaxed it to zero stress. Plain r²SCAN then relaxed its atoms once more. Each site is a random hollow of a cell. The film only relaxes about the defect, and isn't melted or annealed with it, so an impurity that was there during growth may be bonded otherwise. The search can move the defect by a bond or more, and to another place at each charge. Our plane-wave PAW DFT code relaxed each charge at fixed volume and spin, first in r²SCAN (500 eV) from distorted starts and from the neighbouring charges' structures, and then in HSE06 (450 eV) from the best of those, and at some sites also from the bond that two holes make in the cell with nothing added, at Γ. Spin–orbit coupling and zero-point motion are left out. Charged cells have Kumagai and Oba's correction, and vertical levels that of Gake et al., both in our own code, with the film's dielectric constants from perturbation theory in r²SCAN, at Γ in one to three of its cells. A carrier that is trapped away from the defect gets a point charge of its own, even in a neutral cell. Where such a neutral has one pair and no spin, the defect's point charge is shifted by the dipole of the ions' moves. With a distant carrier the correction is rough, and can be off by more than the error stated below.", "known_error": "In our tests, mostly on vacancies, H and main-group guests in oxides and nitrides, a site's thermodynamic level in HSE06 moved by 0.05 eV in VASP at the same structures (root mean square), by 0.2 in a cell four times as large, and by 0.2 with 60% more starts, which moved a mean of six sites by 0.1. Most hardly moved, and a few by 1 eV or more. Those starts moved HSE06's vertical levels by 0.4 eV, and formation energies in both HSE06 and r²SCAN by 0.2, apart from two sites in Si₃N₄. Where we compared them, HSE06's gaps of such cells lay from about 1.5 eV under measured ones (SiO₂ and AlN) to about 1 over (Nb₂O₅), so whether a level near an edge is in a real film's gap isn't settled.", "check_against_measurements": "In HSE06, eleven vertical levels in amorphous oxides were 0.9 eV from measured absorption, photoemission and detrapping energies (root mean square), which misses our bar of 0.6, though an absorption also has the attraction that these leave out. The error in a change was 1.2 eV, against 2.1 for predicting none. HSE06's thermodynamic levels in two silicate glasses failed against redox potentials in melts: under 80% of pairs were in order, and changes were worse than predicting none. A melt compensates each charge and these cells don't, and the errors follow the defect's charge, by about 1 eV for each unit.", "definitions": "A level is the Fermi level at which two relaxed charges are equal in energy, whatever barrier lies between them. A vertical level keeps the atoms of its first charge, and has no attraction between electron and hole. Each method's edges are its own highest filled and lowest empty levels of the same cell with nothing added. They can be tail states, and they and the film's own traps can lie on the miscoordinated atoms that a fast quench leaves. U is the level at which a charge gains an electron less that at which it loses one. It is given only at sites where every carrier is on or beside the defect, and the spin on the Ag changes in both steps with no bond between anions made or broken, so its mean needn't be the difference of the mean levels. A carrier counts as spread if under about half of it lies in a sphere of 15 atoms' volume. So small a cell can't hold a shallow, hydrogen-like state. A state with no unpaired electron is spin-restricted. Each method has its own state of each charge, which is the lowest that it found before any correction, except that one with a spread carrier has to be 0.7 eV lower to count, and one with a carrier trapped elsewhere 0.5 eV. Charges that weren't tried can be lower, as the film itself can trap further carriers. A bond is any contact within 0.45 Å of the covalent radii's sum that no third atom bridges at over 80°. But two cations, or two anions, that have two N or O neighbours in common count as bonded only if they share a filled orbital near the gap. Formation energies have the Fermi level at the method's own valence edge, and exchange atoms with fcc Ag. They leave out what the glass itself gained, where undoing the defect shows a gain. If the Ag held all the change, its formal valence would be the charge. An atom's spin or share is that in its Voronoi cell. Where a state lists contacts between the film's cations, two that have an N or O neighbour in common appear only if they share a filled orbital near the gap. A real bond can be missing from that list.", "charges_tried": ["+3", "+2", "+1", "0", "−1"], "site": "4 of 6", "place_angstrom": [6.73, 1.21, 2.99], "the_host_cells_atoms_by_number_of_bonds_in_r2scan": {"La": {"7": 9, "8": 11}, "O": {"2": 6, "3": 37, "4": 27}, "Si": {"4": 20}}, "structure_before_relaxing_made_from_the_r2scan_host": {"lattice_angstrom": [[11.594, 0.433, 0.045], [0.423, 11.785, 0.27], [0.039, 0.266, 11.547]], "positions_angstrom": {"La1": [11.69, 1.93, 10.13], "La2": [5.4, 6.69, 3.81], "La3": [5.54, 3.78, 9.03], "La4": [1.68, 7.11, 2.46], "La5": [2.42, 5.55, 10.55], "La6": [10.77, 10.12, 4.49], "La7": [8.14, 5.8, 6.64], "La8": [7.86, 1.91, 0.59], "La9": [6.94, 9.87, 1.71], "La10": [2.31, 8.51, 5.87], "La11": [8.22, 9.17, 9.61], "La12": [11.23, 7.42, 8.13], "La13": [4.3, 11.31, -0.35], "La14": [8.88, 5.69, 10.52], "La15": [5.72, 9.76, 6.34], "La16": [11.24, 1.86, 6.17], "La17": [9.52, 6.13, 2.95], "La18": [7.69, 0.69, 6.08], "La19": [2.5, 3.75, 3.77], "La20": [3.79, 1.37, 6.9], "O21": [11.83, 5.57, 4.06], "O22": [1.17, 5.06, 8.59], "O23": [5.04, 6.18, 0.65], "O24": [7.42, 1.89, 9.53], "O25": [5.51, 12.78, 9.32], "O26": [6.96, 2.61, 4.5], "O27": [6.04, 2.8, 6.89], "O28": [5.96, 5.86, 8.06], "O29": [0.39, 9.15, 11.38], "O30": [3.55, 8.46, 3.29], "O31": [6.94, 7.68, 5.48], "O32": [5.33, 1.5, 0.43], "O33": [8.02, 8.3, 3.1], "O34": [1.81, 0.94, 11.66], "O35": [9.4, 1.95, 4.73], "O36": [0.67, 3.67, 10.91], "O37": [2.05, 1.39, 5.09], "O38": [5.17, 3.83, 1.8], "O39": [0.91, 8.43, 4.11], "O40": [6.08, 4.99, 5.26], "O41": [8.93, 7.01, 8.53], "O42": [1.37, 4.0, 6.07], "O43": [10.89, 7.77, 1.8], "O44": [10.59, 5.49, 6.58], "O45": [0.71, 11.15, 8.43], "O46": [10.34, 11.55, 6.72], "O47": [8.82, 4.54, 4.57], "O48": [3.11, 2.29, 1.72], "O49": [8.54, 3.02, 2.39], "O50": [0.53, 2.5, 1.81], "O51": [6.31, 8.57, 8.31], "O52": [4.29, 7.69, 7.0], "O53": [1.46, 4.9, 1.29], "O54": [5.73, 9.53, 3.85], "O55": [9.49, 2.04, 7.83], "O56": [4.49, 10.74, 1.95], "O57": [4.0, 3.8, 10.99], "O58": [3.32, 5.77, 3.69], "O59": [3.26, 3.56, 8.01], "O60": [9.45, 9.68, 0.51], "O61": [6.91, 4.52, 11.41], "O62": [11.02, 10.83, 2.35], "O63": [8.01, 4.22, 8.55], "O64": [0.96, 11.17, 5.2], "O65": [8.16, 10.04, 5.28], "O66": [7.0, 11.34, 10.95], "O67": [2.44, 0.51, 9.03], "O68": [9.53, 3.19, 10.31], "O69": [7.12, 7.39, 10.9], "O70": [3.52, 10.73, 4.56], "O71": [10.12, 7.74, 10.82], "O72": [5.87, 11.94, 6.24], "O73": [5.31, 8.88, 0.04], "O74": [7.66, 11.35, 8.43], "O75": [1.63, 0.33, 2.7], "O76": [1.45, 7.59, 9.46], "O77": [4.32, 2.97, 4.97], "O78": [2.56, 7.76, 11.76], "O79": [3.18, 10.48, 7.41], "O80": [0.26, 9.03, 6.87], "O81": [9.88, 0.77, 11.46], "O82": [1.09, 6.57, 6.18], "O83": [2.54, 9.91, 10.04], "O84": [10.27, 9.83, 8.85], "O85": [8.49, 11.58, 1.96], "O86": [7.05, 5.7, 2.22], "O87": [4.61, 7.21, 9.77], "O88": [10.37, 4.9, 1.03], "O89": [0.79, 2.45, 7.99], "O90": [9.53, 7.72, 5.08], "Si91": [0.27, 3.86, 0.87], "Si92": [10.62, 8.49, 0.39], "Si93": [7.01, 12.23, 9.6], "Si94": [9.93, 11.14, 1.26], "Si95": [1.67, 3.8, 7.73], "Si96": [8.14, 8.49, 4.73], "Si97": [11.13, 10.62, 7.77], "Si98": [1.75, 8.6, 10.66], "Si99": [2.35, 10.9, 8.71], "Si100": [4.25, 9.9, 3.3], "Si101": [8.48, 3.08, 3.99], "Si102": [5.8, 3.42, 5.39], "Si103": [5.27, 7.3, 8.23], "Si104": [6.13, 5.0, 1.11], "Si105": [5.52, 7.63, 11.11], "Si106": [1.83, 0.02, 4.26], "Si107": [8.7, 2.83, 8.96], "Si108": [11.91, 5.7, 5.68], "Si109": [1.73, 1.4, 1.53], "Si110": [4.41, 2.76, 0.8], "Ag111": [6.73, 1.21, 2.99]}}, "gap_in_hse06_ev": 5.71, "gap_in_r2scan_ev": 4.49, "levels": [{"charges": "+3/+2", "above_valence_edge_in_hse06_ev": 1.67, "below_conduction_edge_in_hse06_ev": 4.04, "above_valence_edge_in_r2scan_ev": 0.47, "notes_on_hse06": ["Here a carrier lies mainly on the film's atoms beyond the defect's first neighbours at charge +3, in a trap that the film has anyway or that the defect made."]}, {"charges": "+2/+1", "above_valence_edge_in_hse06_ev": 0.74, "below_conduction_edge_in_hse06_ev": 4.97, "above_valence_edge_in_r2scan_ev": 0.16}, {"charges": "+1/0", "above_valence_edge_in_hse06_ev": 4.36, "below_conduction_edge_in_hse06_ev": 1.35, "above_valence_edge_in_r2scan_ev": 3.44}, {"charges": "0/−1", "above_valence_edge_in_hse06_ev": 4.1, "below_conduction_edge_in_hse06_ev": 1.62, "above_valence_edge_in_r2scan_ev": 3.19}, {"charges": "+3/+1", "above_valence_edge_in_hse06_ev": 1.21, "below_conduction_edge_in_hse06_ev": 4.51, "above_valence_edge_in_r2scan_ev": 0.31, "notes_on_hse06": ["Here a carrier lies mainly on the film's atoms beyond the defect's first neighbours at charge +3, in a trap that the film has anyway or that the defect made."]}, {"charges": "+1/−1", "above_valence_edge_in_hse06_ev": 4.23, "below_conduction_edge_in_hse06_ev": 1.48, "above_valence_edge_in_r2scan_ev": 3.31}], "vertical_levels": [{"from_charge": "+2", "to_charge": "+1", "above_valence_edge_in_hse06_ev": 2.17, "below_conduction_edge_in_hse06_ev": 3.54}, {"from_charge": "+1", "to_charge": "+2", "above_valence_edge_in_hse06_ev": -0.48, "below_conduction_edge_in_hse06_ev": 6.19, "notes_on_hse06": ["Here it lies within the valence band."]}, {"from_charge": "0", "to_charge": "+1", "above_valence_edge_in_hse06_ev": 2.65, "below_conduction_edge_in_hse06_ev": 3.07}, {"from_charge": "0", "to_charge": "−1", "above_valence_edge_in_hse06_ev": 5.2, "below_conduction_edge_in_hse06_ev": 0.52}, {"from_charge": "−1", "to_charge": "0", "above_valence_edge_in_hse06_ev": 2.92, "below_conduction_edge_in_hse06_ev": 2.79}], "u_by_charge_in_hse06_ev": {"+1": 3.62, "0": -0.27}, "states_in_hse06": [{"charge": "+3", "unpaired_electrons": 0, "carriers": "some trapped elsewhere in the film", "lowest_of_the_charges_tried_at_fermi_levels": "below 1.21 eV", "formation_energy_in_r2scan_ev": -1.75, "correction_included_in_hse06_ev": 1.7, "bonds_of_the_added_Ag": "O at 2.41, O at 2.44, O at 2.52 Å", "new_bonds_between_anions": ["O30–O39 at 1.45 Å"], "trapped_pairs": [{"what": "two holes, in a new bond", "mainly_on": [{"atom": "O30", "from_the_added_atom_angstrom": 4.5, "bonds": "O at 1.45, Si at 1.69, La at 2.52 Å"}, {"atom": "O39", "from_the_added_atom_angstrom": 5.4, "bonds": "O at 1.45, La at 2.42, La at 2.49, La at 2.60 Å"}]}], "other_minima": [{"uncorrected_energy_over_this_in_hse06_ev": 0.22, "unpaired_electrons": 0}, {"uncorrected_energy_over_this_in_hse06_ev": 1.11, "unpaired_electrons": 2}, {"uncorrected_energy_over_this_in_hse06_ev": 1.55, "unpaired_electrons": 0, "carriers": "on or beside the defect"}, {"uncorrected_energy_over_this_in_hse06_ev": 3.8, "unpaired_electrons": 2}], "unpaired_electrons_tried_in_either_method": [0, 2], "starts": {"HSE06": 6, "r²SCAN": 23}, "largest_force_ev_per_angstrom": 0.028, "relaxed_positions_of_atoms_that_moved_over_0.15_angstrom": {"La2": [5.55, 6.52, 3.92], "La4": [1.67, 7.0, 2.36], "La6": [10.89, 10.05, 4.59], "La8": [7.96, 1.99, 0.71], "La9": [6.97, 9.79, 1.53], "La10": [2.56, 8.29, 6.2], "La15": [5.81, 9.61, 6.52], "La18": [7.66, 0.56, 5.99], "O22": [1.42, 5.18, 8.45], "O23": [5.08, 6.26, 0.84], "O24": [7.48, 1.77, 9.61], "O27": [6.01, 2.57, 6.85], "O28": [6.14, 5.81, 8.36], "O30": [2.55, 9.31, 2.84], "O31": [7.07, 7.65, 5.62], "O33": [7.5, 8.24, 3.17], "O35": [9.31, 2.07, 5.0], "O36": [0.65, 3.79, 10.78], "O37": [1.94, 1.54, 5.14], "O39": [1.71, 8.84, 3.93], "O40": [6.01, 4.89, 5.48], "O42": [1.45, 4.15, 6.01], "O47": [8.7, 4.62, 4.64], "O49": [8.73, 3.04, 2.52], "O50": [0.47, 2.51, 1.65], "O51": [6.42, 8.52, 8.47], "O52": [4.42, 7.53, 7.25], "O54": [4.56, 8.75, 4.49], "O55": [9.83, 1.91, 8.26], "O56": [4.9, 10.64, 2.53], "O59": [3.38, 3.49, 7.84], "O62": [10.9, 10.8, 2.53], "O63": [8.07, 4.02, 8.47], "O64": [0.72, 11.43, 5.08], "O66": [6.96, 11.17, 10.86], "O68": [9.45, 3.25, 10.49], "O69": [7.11, 7.74, 11.21], "O70": [3.34, 10.94, 4.75], "O72": [5.83, 11.81, 6.02], "O73": [5.03, 8.97, 0.26], "O75": [1.69, 0.47, 2.69], "O77": [4.35, 2.83, 4.84], "O79": [3.24, 10.29, 7.53], "O80": [0.39, 9.07, 6.8], "O81": [9.95, 0.82, 11.61], "O82": [0.92, 6.73, 5.89], "O84": [10.4, 9.71, 8.81], "O86": [7.12, 5.57, 2.27], "O87": [4.68, 7.23, 9.96], "O90": [9.59, 7.88, 4.72], "Si95": [1.81, 3.85, 7.64], "Si100": [3.93, 9.94, 3.59], "Si103": [5.42, 7.23, 8.48], "Si105": [5.47, 7.76, 11.33], "Si106": [1.68, 0.21, 4.27], "Si107": [8.77, 2.72, 9.11], "Ag111": [5.08, 0.85, 3.48]}}, {"charge": "+2", "unpaired_electrons": 1, "carriers": "on or beside the defect", "formation_energy_in_r2scan_ev": -1.28, "correction_included_in_hse06_ev": 0.91, "bonds_of_the_added_Ag": "O at 2.12, O at 2.14, O at 2.15 Å", "atoms_with_most_spin": [{"atom": "Ag111", "spin": 0.45}, {"atom": "O72", "spin": 0.29, "from_the_added_atom_angstrom": 2.1, "bonds": "Ag at 2.14, La at 2.35, La at 2.44, La at 2.46 Å"}, {"atom": "O77", "spin": 0.11, "from_the_added_atom_angstrom": 2.1, "bonds": "Si at 1.64, Ag at 2.15, La at 2.56, La at 2.87 Å"}], "other_minima": [{"uncorrected_energy_over_this_in_hse06_ev": 2.13, "unpaired_electrons": 1, "carriers": "some trapped elsewhere in the film"}, {"uncorrected_energy_over_this_in_hse06_ev": 2.27, "unpaired_electrons": 1, "carriers": "some trapped elsewhere in the film"}], "unpaired_electrons_tried_in_either_method": [1], "starts": {"HSE06": 3, "r²SCAN": 16}, "largest_force_ev_per_angstrom": 0.022, "relaxed_positions_of_atoms_that_moved_over_0.15_angstrom": {"La2": [5.54, 6.52, 3.76], "La4": [1.76, 7.5, 2.21], "La6": [10.9, 10.0, 4.45], "La8": [7.96, 2.01, 0.68], "La9": [7.06, 9.88, 1.54], "La10": [2.39, 8.25, 5.95], "La13": [4.16, 11.26, -0.23], "La15": [5.59, 9.61, 6.31], "La18": [7.64, 0.54, 5.93], "La19": [2.36, 4.08, 3.62], "La20": [3.7, 1.28, 7.05], "O21": [11.66, 5.4, 4.08], "O23": [5.13, 6.3, 0.75], "O27": [5.88, 2.59, 6.8], "O28": [6.07, 5.86, 8.2], "O29": [0.5, 9.0, 11.47], "O30": [3.11, 9.54, 2.03], "O32": [5.24, 1.46, 0.59], "O33": [7.63, 8.26, 3.1], "O35": [9.25, 2.15, 5.06], "O37": [1.99, 1.22, 5.44], "O39": [1.23, 8.56, 4.09], "O40": [5.83, 4.87, 5.35], "O47": [8.57, 4.68, 4.57], "O48": [3.07, 2.6, 1.64], "O49": [8.7, 2.97, 2.53], "O52": [4.33, 7.6, 7.14], "O53": [1.4, 5.06, 1.3], "O54": [4.57, 8.68, 4.21], "O55": [9.82, 1.93, 8.27], "O56": [5.21, 10.89, 2.82], "O58": [3.25, 6.05, 3.58], "O59": [3.34, 3.55, 7.86], "O63": [8.04, 4.04, 8.41], "O64": [0.59, 11.49, 4.9], "O65": [7.93, 10.05, 5.17], "O68": [9.43, 3.31, 10.46], "O69": [7.15, 7.67, 11.02], "O70": [3.18, 10.66, 4.59], "O72": [5.69, 11.9, 5.82], "O73": [5.21, 9.02, 0.16], "O74": [7.49, 11.43, 8.3], "O75": [1.91, 0.74, 2.86], "O77": [4.29, 2.75, 4.66], "O78": [2.67, 7.63, 11.56], "O82": [0.9, 6.53, 6.07], "O86": [7.22, 5.62, 2.1], "O87": [4.71, 7.3, 9.85], "O90": [9.49, 7.84, 4.89], "Si100": [3.96, 9.92, 3.31], "Si102": [5.69, 3.28, 5.33], "Si105": [5.53, 7.78, 11.21], "Si106": [1.67, 0.1, 4.32], "Si108": [11.78, 5.59, 5.68], "Si109": [1.74, 1.61, 1.54], "Ag111": [4.74, 0.92, 3.64]}}, {"charge": "+1", "unpaired_electrons": 0, "carriers": "on or beside the defect", "lowest_of_the_charges_tried_at_fermi_levels": "above 1.21 eV and below 4.23 eV", "formation_energy_in_r2scan_ev": -1.12, "correction_included_in_hse06_ev": 0.33, "bonds_of_the_added_Ag": "O at 2.28, O at 2.44, O at 2.48 Å", "unpaired_electrons_tried_in_either_method": [0, 2], "starts": {"HSE06": 1, "r²SCAN": 16}, "largest_force_ev_per_angstrom": 0.019, "relaxed_positions_of_atoms_that_moved_over_0.15_angstrom": {"La2": [5.55, 6.52, 3.77], "La4": [1.76, 7.45, 2.23], "La6": [10.89, 10.02, 4.47], "La9": [7.06, 9.83, 1.54], "La10": [2.38, 8.28, 5.97], "La13": [4.21, 11.27, -0.21], "La15": [5.56, 9.63, 6.26], "La18": [7.61, 0.54, 6.0], "La19": [2.42, 4.02, 3.69], "O21": [11.7, 5.43, 4.09], "O23": [5.13, 6.31, 0.75], "O27": [5.91, 2.65, 6.85], "O28": [6.08, 5.87, 8.21], "O29": [0.5, 9.01, 11.46], "O30": [3.01, 9.49, 2.03], "O33": [7.69, 8.23, 3.12], "O35": [9.25, 2.12, 5.05], "O37": [2.02, 1.27, 5.35], "O39": [1.2, 8.54, 4.11], "O40": [5.95, 4.93, 5.4], "O47": [8.61, 4.65, 4.57], "O48": [3.08, 2.57, 1.67], "O49": [8.65, 2.94, 2.53], "O52": [4.31, 7.57, 7.13], "O53": [1.4, 5.05, 1.27], "O54": [4.65, 8.72, 4.09], "O55": [9.81, 1.95, 8.25], "O56": [5.15, 10.86, 2.53], "O58": [3.27, 6.03, 3.61], "O63": [8.06, 4.08, 8.46], "O64": [0.69, 11.41, 4.98], "O65": [7.94, 10.05, 5.16], "O68": [9.45, 3.3, 10.48], "O69": [7.15, 7.66, 11.02], "O70": [3.29, 10.69, 4.54], "O72": [5.76, 11.85, 6.09], "O73": [5.19, 9.0, 0.13], "O75": [1.83, 0.66, 2.8], "O77": [4.25, 2.91, 4.8], "O78": [2.66, 7.62, 11.57], "O82": [0.93, 6.53, 6.11], "O86": [7.23, 5.63, 2.11], "O90": [9.52, 7.85, 4.92], "Si100": [3.98, 9.93, 3.2], "Si105": [5.52, 7.76, 11.2], "Si107": [8.76, 2.79, 9.1], "Si109": [1.74, 1.6, 1.53], "Ag111": [4.97, 0.95, 3.53]}}, {"charge": "0", "unpaired_electrons": 1, "carriers": "on or beside the defect", "formation_energy_in_r2scan_ev": 2.31, "bonds_of_the_added_Ag": "La at 3.37 Å", "atoms_with_most_spin": [{"atom": "Ag111", "spin": 0.5}], "other_minima": [{"uncorrected_energy_over_this_in_hse06_ev": 0.19, "unpaired_electrons": 1}], "unpaired_electrons_tried_in_either_method": [1], "starts": {"HSE06": 2, "r²SCAN": 19}, "largest_force_ev_per_angstrom": 0.016, "relaxed_positions_of_atoms_that_moved_over_0.15_angstrom": {"O56": [4.38, 10.61, 1.92], "Ag111": [5.56, 0.81, 3.42]}}, {"charge": "−1", "unpaired_electrons": 0, "carriers": "on or beside the defect", "lowest_of_the_charges_tried_at_fermi_levels": "above 4.23 eV", "formation_energy_in_r2scan_ev": 5.5, "correction_included_in_hse06_ev": -0.13, "bonds_of_the_added_Ag": "La at 3.12, La at 3.26 Å", "unpaired_electrons_tried_in_either_method": [0], "starts": {"HSE06": 1, "r²SCAN": 13}, "largest_force_ev_per_angstrom": 0.015, "relaxed_positions_of_atoms_that_moved_over_0.15_angstrom": {"La5": [2.27, 5.56, 10.53], "La6": [10.77, 10.18, 4.31], "La8": [7.69, 1.74, 0.74], "La9": [7.0, 9.99, 1.82], "O23": [5.17, 6.31, 0.7], "O26": [7.02, 2.69, 4.75], "O27": [5.89, 2.87, 7.02], "O30": [3.43, 8.36, 3.43], "O32": [5.17, 1.69, 0.2], "O33": [8.22, 8.46, 3.16], "O37": [2.08, 1.31, 5.24], "O48": [3.08, 2.51, 1.66], "O49": [8.39, 2.96, 2.45], "O54": [5.66, 9.33, 3.76], "O55": [9.34, 2.06, 7.73], "O56": [4.27, 10.49, 1.86], "O57": [4.0, 4.1, 11.0], "O62": [11.28, 10.74, 2.16], "O64": [0.93, 11.18, 5.04], "O66": [7.05, 11.56, 11.14], "O68": [9.63, 3.22, 10.18], "O72": [5.88, 11.9, 6.43], "O73": [5.54, 8.96, -0.07], "O74": [7.76, 11.4, 8.58], "O75": [1.83, 0.53, 2.77], "O85": [8.79, 11.49, 2.0], "Si94": [10.11, 11.09, 1.14], "Si110": [4.38, 2.96, 0.74], "Ag111": [5.78, 0.74, 3.18]}}]}